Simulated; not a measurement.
{"formula": "RuO2", "space_group": "Pa-3", "property": "relaxed structure and ground state", "method": {"name": "PBEsol", "program": "dft", "in_general": "The crystal is relaxed with density functional theory in a plane-wave PAW code, using PBEsol, a GGA functional, with spin. DFT starts from a learned potential's guess (PET-MAD or PET-OMat) where that lies near the starting structure, and from the starting structure too where the guess goes far. A few collinear magnetic orders are tried wherever a moment survives, and the relaxation keeps the starting symmetry unless such an order lowers it. All this is at 0 K, for perfectly ordered crystals, without zero-point energy, spin–orbit coupling, a Hubbard U or long-range dispersion forces."}, "values": {"volume_Å3_per_atom": 9.31, "density_g_per_cm3": 7.91, "formation_energy_eV_per_atom": -1.064, "band_gap_eV": 0.0, "magnetic_order": "none"}, "structure": {"cell": {"a": 4.817}, "sites": [["Ru", "4a", 0, 0, 0], ["O", "8c", 0.3509, 0.3509, 0.3509]], "relaxed_in": "PBEsol", "starting_structure": "a calculated one from the Materials Project", "before_relaxation": {"space_group": "Pa-3", "cell": {"a": 4.842}, "sites": [["Ru", "4a", 0, 0, 0], ["O", "8c", 0.3509, 0.3509, 0.3509]]}}, "notes_on_the_results": {"notes": ["Relaxed RuO₂: space group Pa-3, 12 atoms in the primitive cell, 9.31 Å³ per atom, 7.91 g/cm³", "Neighbours: Ru has 6 O at 1.97 Å [RuO₆ octahedron, angles 82 to 98°]. O has 3 Ru at 1.97 Å. The shortest Ru–Ru distance is 3.41 Å.", "Formation energy: −1.064 eV per atom, from hcp Ru (space group P6_3/mmc) and O₂ molecules.", "Magnetism: no moments. No lower state came from starting with parallel or opposed spins.", "Band gap (PBEsol): none, so it is a metal. The density of states at the Fermi level, averaged over about 0.1 eV, is 0.46 per eV per atom."]}, "run_times": {"this_calculation": ["PBEsol single point, 9 runs: from 2 s (12 atoms, 250 k-points, light settings) to 76 s (24 atoms, 128 k-points, spin-polarised, light settings) on 4 vCPUs, summing to 3.4 min.", "PBEsol single point (24 atoms, 5×5×5 k-mesh, spin-polarised, light settings): 9 s on 16 vCPUs (Intel Xeon).", "PBEsol relaxation (12 atoms, 432 k-points, 4 steps): 18 s on 4 vCPUs (Intel Xeon).", "PBEsol single point with band energies (12 atoms, 432 k-points, bands at 121 k-points): 13 s on 4 vCPUs (Intel Xeon).", "Together these used 18 vCPU-minutes."]}}